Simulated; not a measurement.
{"formula": "PdVSe4", "space_group": "Cm", "property": "magnetic ground state among collinear orders", "method": {"name": "r²SCAN+rVV10", "program": "dft", "known_error": "On metals of V to Ni other than oxides and halides in our tests, it told rightly whether a magnet has a net moment or is an antiferromagnet in 82 of 96, made strong magnets' net moments 14% too large on average, and gave moments to 13 of 22 that have no magnetic order. Its competing phases and elements may have used any of our builds. Put on one zero, their energies agreed within 0.13 meV per atom in nine of ten, but about one magnetic run in fifty ended in another state."}, "notes": ["The moments are spins alone, and a site's is that within a sphere whose radius is about 0.4 of its atom's shortest bond.", "A label such as Se1 counts that element's sites, in the structure's order.", "The polarisation is averaged over about 0.1 eV.", "Moments that are too large can reverse the polarisation's sign, as they do in iron.", "In our tests, without rVV10, r²SCAN made most magnetic metals' net moments too large, a few by over half. A weak moment can be several times too large, and even a large one may not be real.", "Without a U, r²SCAN+rVV10 can turn an insulating sulfide or selenide with moments into a metal, as r²SCAN did GaV₄S₈ in our tests, though most such metals had no gap in HSE06 either."], "caution": "Some of these results are doubtful; see the notes after them.", "structure": {"cell": {"a": 12.286, "b": 3.566, "c": 5.946, "beta": 100.77}, "sites": [["Pd", "2a", 0, 0, 0], ["V", "2a", 0.496, 0, 0.5715], ["Se", "2a", 0.1058, 0, 0.4025], ["Se", "2a", 0.3923, 0, 0.152], ["Se", "2a", 0.6347, 0, 0.904], ["Se", "2a", 0.8618, 0, 0.62]], "relaxed_in": "r²SCAN+rVV10", "starting_structure": "a calculated one from the Alexandria database"}, "values": {"magnetic_order": "ferromagnetic", "kind_of_order_is_decided_in_this_method": true, "net_moment_μB_per_formula_unit": 0.99, "magnetisation_T": 0.09, "site_moments_μB": {"V": 1.16, "Se1": -0.07, "Se2": -0.04, "Se3": -0.07, "Se4": -0.1}, "spin_polarisation_at_fermi_level_percent": 22, "list_of_orders": [{"order": "parallel spins", "energy_meV_per_magnetic_atom": 0}, {"order": "spins opposed in none of the V–V pairs at 3.57 Å, none at 5.95 Å and all at 6.40 Å", "energy_meV_per_magnetic_atom": 4.3}, {"order": "spins opposed in none of the V–V pairs at 3.57 Å, all at 5.95 Å and none at 6.40 Å", "energy_meV_per_magnetic_atom": 7.0}, {"order": "spins opposed in none of the V–V pairs at 3.57 Å, all at 5.95 Å and all at 6.40 Å", "energy_meV_per_magnetic_atom": 8.7}, {"order": "spins opposed in all of the V–V pairs at 3.57 Å, none at 5.95 Å and half at 6.40 Å", "energy_meV_per_magnetic_atom": 49}]}, "ground_state": {"method": "r²SCAN+rVV10", "program": "dft", "energy_above_hull_meV_per_atom": 51}, "notes_on_the_results": {"notes": ["By their coarse meshes of k-points, the list's energies can be several meV off.", "This is the lowest state found from nine collinear starts. The list's distances and energies, per V, are from rougher runs with fewer k-points, on the structure relaxed from parallel spins. With the two compared states relaxed and with the full k-points, the best other state lies 4.5 meV per V higher. The list leaves out further states, from +29 up."]}}